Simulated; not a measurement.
{"formula": "La3InS6", "space_group": "Cmc2_1", "property": "piezoelectric response", "method": {"name": "r²SCAN+rVV10, from the Berry phases and stresses of strained cells, the Born charges and the vibrations at Γ, at 0 K, with the response to a field in r²SCAN", "program": "dft", "known_error": "In our tests of r²SCAN on three crystals like wurtzite, d₃₃ was 2 to 20% from the measured one, and a soft crystal's coefficients, or those whose electrons' and atoms' parts largely cancel, can be much further off."}, "notes": ["The coefficients are the independent ones of one domain, in Voigt's notation, with x along a and y in the plane of a and b. e is for a held strain, and d for a free crystal. Both change sign in the inverted crystal.", "The remaining notes are on the crystal's structure and ground state.", "The gap in r²SCAN+rVV10 is typically 20 to 30% too narrow, by our tests."], "caution": "Some of these results are doubtful; see the notes after them.", "structure": {"cell": {"a": 11.186, "b": 13.965, "c": 6.84}, "sites": [["La", "4a", 0, 0.101, 0], ["La", "8b", 0.1869, 0.3995, 0.0746], ["In", "4a", 0, 0.303, 0.6111], ["S", "4a", 0, 0.2808, 0.2578], ["S", "4a", 0, 0.4656, 0.7657], ["S", "8b", 0.161, 0.0244, 0.287], ["S", "8b", 0.1686, 0.234, 0.7979]], "relaxed_in": "r²SCAN+rVV10", "starting_structure": "a calculated one from the Open Quantum Materials Database"}, "values": {"largest_longitudinal_e_C_per_m2": 0.08, "largest_longitudinal_d_pC_per_N": 1.9, "largest_shear_d_pC_per_N": 4.5, "size_of_hydrostatic_d_pC_per_N": 0.3, "largest_longitudinal_g_mV_m_per_N": 16.2, "largest_thickness_coupling_k2_percent": 0.1, "largest_shear_thickness_coupling_k2_percent": 0.3, "largest_clamped_film_e31f_C_per_m2": 0.1, "largest_harvesting_figure_GPa": 0.09, "e_C_per_m2": {"e15": 0.09, "e24": 0.05, "e31": 0.0, "e32": -0.07, "e33": 0.05}, "d_pC_per_N": {"d15": 4.5, "d24": 2.2, "d31": 0.1, "d32": -1.1, "d33": 0.7}, "elastic_constants_GPa": {"C11": 107, "C12": 38.7, "C13": 43.7, "C22": 93.2, "C23": 39.0, "C33": 116, "C44": 21.7, "C55": 19.2, "C66": 20.1}}, "ground_state": {"method": "r²SCAN+rVV10", "program": "dft", "energy_above_hull_meV_per_atom": 23, "magnetic_order": "none"}, "notes_on_the_results": {"notes": ["The longitudinal e is largest in size along (x, y, z) = (0.74, 0.00, 0.68), at +0.08 C/m². Of that, −0.09 comes from the electrons with the atoms held, and +0.17 from the atoms' shifts, which follow the vibration at 201 cm⁻¹ (81% S and 19% La, by kinetic energy).", "A plate's most nearly longitudinal thickness vibration has a coupling k² of up to 0.1%, with the plate's normal along (x, y, z) = (0.73, 0.00, 0.69). Along it, the static permittivity with the cell held is 13.3, and the stiffness against stretching is 97 GPa. A shear thickness vibration's k² is up to 0.3%, with the normal along a. Its motion is along (x, y, z) = (0.00, 0.00, 1.00), with an e of 0.09 C/m² in size and a stiffness at zero field of 19.2 GPa. The static permittivity along that normal is 13.4.", "In a film that its substrate holds in the plane, the transverse coefficient e₃₁,f, which is the charge on its faces for a stretch in the plane, is up to 0.10 C/m² in size, with the film's normal along (x, y, z) = (0.87, 0.00, 0.49). With that normal, e₃₁,f is −0.10 C/m² for a stretch along (x, y, z) = (−0.49, 0.00, 0.87), against −0.07 for one across that. Of the −0.10, +0.28 comes from the electrons with the atoms held, and −0.38 from the atoms' shifts, to which the vibration at 201 cm⁻¹ (81% S and 19% La, by kinetic energy) gives −0.31. The harvesting figure e₃₁,f²/ε is up to 0.09 GPa, with the normal along (x, y, z) = (0.87, 0.00, 0.49), where the film's relative permittivity is 13.4.", "In size, the largest longitudinal d is 1.9 pC/N, along (x, y, z) = (0.78, 0.00, 0.63). The largest voltage coefficient g of a plate with electrodes on its faces, which is d over the free crystal's permittivity, both along its normal, is 16.2 mV m/N, along (x, y, z) = (0.77, 0.00, 0.63). The largest shear coefficient of any cut is 4.5 pC/N in size, with the field along a, and the shear in a plane that contains the field. The hydrostatic coefficient, which is the polarisation that an equal pressure on all sides gives, is 0.3 pC/N in size. For a field along the polar axis, in whichever sense gives the larger result, the least of the three principal strain coefficients is −0.7 pC/N. That is no further from zero than its error of 0.8 pC/N, so its sign isn't settled.", "No total e here reaches 0.1 C/m², and two programs' values can differ by 0.02 C/m², so e and the figures that follow from it are rough.", "The remaining notes are on the crystal's structure and ground state.", "The crystal lies 23 meV per atom above another structure of this formula, a measured one (COD 2107394) in space group P2_12_12."]}, "run_times": {"this_property": ["r²SCAN+rVV10 finite-difference Γ-point phonons with their ground state (20 atoms, 32 k-points): 12 min on 16 vCPUs (Intel Xeon).", "r²SCAN DFPT permittivity and Born charges with their ground state (20 atoms, 32 k-points, further k-points of its own for the field's response): 40 s on 16 vCPUs (Intel Xeon).", "r²SCAN+rVV10 single point with Berry-phase polarisation (20 atoms, 36 k-points): 34 s on 4 vCPUs (Intel Xeon).", "r²SCAN+rVV10 single point with Berry-phase polarisation, 6 runs (20 atoms, 36 k-points): 19 to 23 s each on 16 vCPUs (Intel Xeon), summing to 2.1 min.", "Together these used 4.1 vCPU-hours."]}}